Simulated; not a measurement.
{"formula": "FeF3·9H2O", "space_group": "R3", "property": "refractive index and optical absorption", "method": {"name": "r²SCAN+U+rVV10 by independent particles, moved to HSE06's gap, without excitons, local fields, phonons or spin–orbit coupling", "program": "dft", "known_error": "We have no test on magnets, and in our tests on 54 other crystals with direct gaps over 1.2 eV, it missed the refractive index measured below the gap by 3% on average."}, "notes": ["In a magnet one shift for all transitions is crude, and those within an ion's own shell, which colour many such crystals, are missing.", "The onsets share the error of HSE06's gap. In our tests on 44 magnetic insulators of 3d metals, HSE06 missed the measured gap, mostly an edge of absorption, by 0.7 eV on average, and was usually too wide.", "Coordinates of k are in the reciprocal axes of the conventional cell.", "The remaining notes are on the crystal's structure and ground state.", "In our tests on oxides, the gap in r²SCAN with a U missed measured ones by 0.5 eV on average, and was about as often too wide as too narrow.", "r²SCAN+U+rVV10 can choose the wrong magnetic order, or give one to a crystal that really has none."], "caution": "The crystal's structure or ground state is in some doubt; see the notes after the results.", "values": {"refractive_index_at_long_wavelengths": 1.44, "electronic_permittivity": 2.07, "refractive_index_at_589_nm": 1.45, "refractive_index_at_589_nm_by_polarisation": {"across c": 1.45, "along c": 1.46}, "birefringence_at_long_wavelengths": 0.006, "birefringence_at_589_nm": 0.006, "abbe_number": 46, "onset_of_direct_absorption_at_1_per_μm_eV": 5.11, "onset_above_band_gap_eV": 0.38, "onset_of_direct_absorption_at_10_per_μm_eV": 5.11, "direct_absorption_at_589_nm_per_μm": 0, "efficiency_of_an_ideal_solar_cell_0.5_μm_thick_by_direct_absorption_percent": 0.0}, "structure": {"cell": {"a": 10.729, "c": 8.208}, "sites": [["Fe", "3a", 0, 0, -0.0005], ["O", "9b", 0.0024, 0.1544, 0.1392], ["O", "9b", 0.1566, 0.1526, 0.8642], ["O", "9b", 0.1859, 0.4287, 0.1033], ["H", "9b", 0.0013, 0.1874, 0.4982], ["H", "9b", 0.042, 0.8513, 0.7563], ["H", "9b", 0.075, 0.4831, 0.7893], ["H", "9b", 0.1494, 0.7424, 0.5536], ["H", "9b", 0.1778, 0.7197, 0.1543], ["H", "9b", 0.1834, 0.0414, 0.2494], ["F", "9b", 0.0858, 0.5711, 0.2491]], "relaxed_in": "r²SCAN+U+rVV10 (U = 2.5 eV on Fe)", "starting_structure": "a guess, made by putting other elements into another crystal's structure, and relaxing or resizing it with learned potentials"}, "ground_state": {"method": "r²SCAN+U+rVV10", "program": "dft", "energy_above_hull_meV_per_atom": 7, "magnetic_order": "ferromagnetic", "kind_of_order_is_decided_in_this_method": false}, "notes_on_the_results": {"notes": ["Every transition is moved up by 1.24 eV, which makes the least direct gap 5.11 eV, as in HSE06. The band gap in HSE06 is 4.72 eV, and without a phonon or the flip of a spin nothing is absorbed between the two.", "The transition across r²SCAN+U+rVV10's least direct gap, at the zone-boundary point k = (0.5, 0.5, 0), is weak: its Kane energy 2|p|²/m is 0.20 eV, as a mean over polarisations (0.20 across c and 0.21 along c). That is summed over the 2 transitions within about 0.03 eV of the lowest. No transition at that point up to 3.0 eV higher has a mean Kane energy of 1 eV. But absorption is strong just above that gap, so the transition across the least direct gap doesn't describe the edge.", "Up to 12 eV, the mean ε₂, smoothed by 0.1 eV, has 5 peaks, of which the lowest in energy and the most prominent are 1.4 at 5.2 eV, 0.68 at 6.3 eV, 0.78 at 8.9 eV and 1.5 at 10.0 eV.", "The remaining notes are on the crystal's structure and ground state.", "The magnetic order is undecided, since the lowest states are too close to rank with confidence.", "The gap depends on the order: in r²SCAN+U+rVV10 and on the same k-points, another state, with opposed spins and no net moment, has a gap that is 0.09 eV wider."]}, "run_times": {"this_property": ["HSE06 single point with band energies (31 atoms, 3×3×3 k-mesh, bands at 4 k-points, spin-polarised): 46 s on 16 vCPUs (Intel Xeon).", "r²SCAN+U+rVV10 single point with independent-particle optics (31 atoms, 162 k-points, 133 bands, k·p interpolation between the k-points, spin-polarised): 49 s on 16 vCPUs (Intel Xeon).", "r²SCAN+U+rVV10 single point with independent-particle optics (31 atoms, 162 k-points, 1 k-point for the optics, 51 empty bands, spin-polarised): 57 s on 16 vCPUs (Intel Xeon).", "Together these used 41 vCPU-minutes."]}}